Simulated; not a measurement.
{"formula": "Ca2SnO4", "space_group": "Imma", "property": "refractive index and optical absorption", "method": {"name": "r²SCAN by independent particles, moved to HSE06's gap, without excitons, local fields, phonons or spin–orbit coupling", "program": "dft", "known_error": "In our tests on 54 crystals with direct gaps over 1.2 eV, it missed the refractive index measured below the gap by 3% on average, while Abbe numbers were about a quarter too high, and absorption near the edge was often only half the measured."}, "notes": ["The onsets share the error of HSE06's gap. In our tests on 31 oxides and halides of Zn, Cd, Ga, In, Ge, Sn or Sb, HSE06's gap was nearly always narrower than the measured one, by 0.55 eV on average.", "The remaining notes are on the crystal's structure and ground state.", "The gap in r²SCAN is typically 20 to 30% too narrow, by our tests."], "values": {"refractive_index_at_long_wavelengths": 1.81, "electronic_permittivity": 3.27, "refractive_index_at_589_nm": 1.84, "refractive_index_at_589_nm_by_polarisation": {"along a": 1.86, "along b": 1.81, "along c": 1.85}, "birefringence_at_long_wavelengths": 0.041, "birefringence_at_589_nm": 0.044, "abbe_number": 36, "onset_of_direct_absorption_at_1_per_μm_eV": 4.24, "onset_above_band_gap_eV": 0.5, "onset_of_direct_absorption_at_10_per_μm_eV": 5.45, "direct_absorption_at_589_nm_per_μm": 0, "efficiency_of_an_ideal_solar_cell_0.5_μm_thick_by_direct_absorption_percent": 0.0}, "structure": {"cell": {"a": 6.474, "b": 6.645, "c": 9.523}, "sites": [["Ca", "4a", 0, 0, 0], ["Ca", "4e", 0, 0.25, 0.6114], ["Sn", "4c", 0.25, 0.25, 0.25], ["O", "8h", 0, 0.0373, 0.2486], ["O", "8i", 0.24, 0.25, 0.0364]], "relaxed_in": "r²SCAN", "starting_structure": "a guess, made by putting other elements into another crystal's structure, and relaxing or resizing it with learned potentials"}, "ground_state": {"method": "r²SCAN", "program": "dft", "energy_above_hull_meV_per_atom": 77, "magnetic_order": "none"}, "notes_on_the_results": {"notes": ["Every transition is moved up by 1.04 eV, which makes the least direct gap 4.21 eV, as in HSE06. The band gap in HSE06 is 3.74 eV, and without phonons nothing is absorbed between the two.", "The transition across r²SCAN's least direct gap, at Γ, is allowed: its Kane energy 2|p|²/m is 1.90 eV, as a mean over polarisations (3.1 along a, 2.6 along b and 0.00 along c). That is summed over the 2 transitions within about 0.03 eV of the lowest.", "Some polarisation reaches 1 per μm at 4.22 eV, and at 4.43 eV all of them do, a spread of 0.21 eV. By axis, it is first reached at 4.22 eV along a, 4.22 eV along b and 4.43 eV along c.", "Up to 11 eV, the mean ε₂, smoothed, has peaks of 4.9 at 8.8 eV and 4.2 at 10.6 eV.", "The remaining notes are on the crystal's structure and ground state.", "The crystal lies 77 meV per atom above another structure of this formula, a measured one (COD 1529022) in space group Pbam."]}, "run_times": {"this_property": ["HSE06 single point with band energies (14 atoms, 48 k-points, bands at 4 k-points): 23 s on 16 vCPUs (AMD EPYC).", "r²SCAN single point with independent-particle optics, 2 runs (14 atoms, 72 k-points): 14 s (1 k-point for the optics, 43 empty bands) and 3.1 min (64 empty bands) on 4 vCPUs (AMD EPYC).", "Together these used 20 vCPU-minutes."]}}